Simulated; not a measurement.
{"material": "amorphous Si₀.₆Sc₀.₄O₁.₈ on Ge", "family": "amorphous insulators on silicon, germanium and other cubic channels", "design": {"channel": "Ge", "host": "Si", "guest": "Sc", "share": 0.4, "nitrogen": 0}, "what": "one periodic stack of amorphous Si₀.₆Sc₀.₄O₁.₈ and Ge(001), with two interfaces", "formula": "Sc20Ge88O106Si30", "method": "A stack is periodic, with two abrupt interfaces on Ge(001), and has no native oxide, interlayer, hydrogen or fixed charge. The insulator has just enough extra anions to take the electrons of the faces' cut bonds. The insulator was melted and quenched between the faces by the learned potential PET-MAD, with every mass set to 25 u, under restraints that keep the channel whole, its back bonds free of anions, the anions apart and the film unpolarised. Then r²SCAN relaxed it for up to about eight steps at one k-point, with the channel's inner planes held, and lined up the two sides by the potentials at their atoms. The insulator's edges are medians over 6 cells of the glass alone, which PET-MAD quenched and r²SCAN relaxed. They are from PBE0 with 1/ε∞ of exact exchange, in one snapshot of PET-MAD's zero-point and 300 K vibrations. The channel's edges are HSE06's at r²SCAN's lattice, with the valence edge raised as spin–orbit coupling raises r²SCAN's. The code is our DFT code, but for the channel's lattice and spin–orbit shift and the glass's ε∞, which are VASP's.", "check_against_measurements": {"summary": "This method failed its check, against internal photoemission from one group on 12 channels and photoemission from seven groups on silicon. Between channels, a change in the insulator's conduction edge over the channel's valence edge was 0.68 eV off (root mean square), where 0.5 was allowed and predicting no change gives 0.70. A change of insulator was 0.69 eV off for electrons, against 0.64, and 0.87 for holes, against 0.92. Without silica, both were about twice as far off as predicting no change. Against internal photoemission, the conduction edges of insulators other than silica lay 0.5 eV too low on silicon, on average, and 0.5 eV too high on germanium. Barriers for holes were 0.7 eV too high on average, and Al₂O₃'s and HfO₂'s on silicon 0.9 to 2.3 eV too high. Nine of the alloy channels weren't compared, SiGe among them. The channel's gap, which the barrier for electrons subtracts, is unchecked, as are the density, the permittivity and the bonds.", "properties": {}}, "caveats": ["The potential feels no long-range field, and it sets where the ions near the interface end up, and so the interface's dipole. Melting eight pairs again in r²SCAN moved their mean barriers by up to 0.7 eV, and the standard errors leave that out.", "A stack has a gap if r²SCAN gives it over 0.3 eV at its one k-point. The others are averaged in, and the mean is unsound if they are the majority.", "By our own rule, a cell is partly crystallised if its cations' strongest Bragg peak is over half a perfect crystal's. Glassy ones have 0.15 to 0.4 of it, and some lie between.", "The hybrid's gaps of these glasses can miss those of real films by about 2 eV either way. Silica's is 9.9 eV against a measured 8.9 (Afanas'ev and Stesmans, 2000)."], "this_stack": {"electron_barrier_ev": 3.753, "hole_barrier_ev": 3.482, "r2scan_gap_at_one_k_point_ev": 0.492}, "mean_of_all_stacks": {"electron_barrier_ev": 3.606, "hole_barrier_ev": 3.629, "percent_with_a_gap": 90.0}, "partly_crystallised": false, "strongest_bragg_peak_of_the_cations": 0.258, "mean_atom_of_the_channel_faces": {"bonds_to_insulator_anions": 1.938, "bonds_to_insulator_cations": 0.0, "bonds_along_the_face": 0.0, "share_with_under_four_bonds": 0.125}, "largest_force_left_ev_angstrom": 0.07, "quench_ps": 13.8, "structure_from_learned_potential": {"lattice_angstrom": [[11.361, 0.0, 0.0], [0.0, 11.361, 0.0], [0.0, 0.0, 33.509]], "sites_fractional": [["Ge", 0.9906, 0.9966, 0.4225], ["Ge", 0.2936, 0.2832, 0.4266], ["Ge", 0.025, 0.5189, 0.4251], ["Ge", 0.2402, 0.7443, 0.4341], ["Ge", 0.4815, 0.9575, 0.4282], ["Ge", 0.7366, 0.231, 0.4298], ["Ge", 0.4963, 0.4958, 0.416], ["Ge", 0.792, 0.7752, 0.4223], ["Ge", 0.1344, 0.3757, 0.3843], ["Ge", 0.3862, 0.1205, 0.387], ["Ge", 0.1315, 0.8735, 0.3853], ["Ge", 0.368, 0.6387, 0.3835], ["Ge", 0.631, 0.3658, 0.3813], ["Ge", 0.8796, 0.1333, 0.3815], ["Ge", 0.6324, 0.8738, 0.3831], ["Ge", 0.8853, 0.623, 0.3813], ["Ge", 0.0064, 0.2556, 0.3404], ["Ge", 0.253, 0.0021, 0.3425], ["Ge", 0.0055, 0.7538, 0.3399], ["Ge", 0.2532, 0.502, 0.3403], ["Ge", 0.4989, 0.2459, 0.3397], ["Ge", 0.7503, 0.0052, 0.3401], ["Ge", 0.5033, 0.752, 0.3404], ["Ge", 0.7532, 0.4999, 0.3405], ["Ge", 0.125, 0.125, 0.2967], ["Ge", 0.375, 0.375, 0.2967], ["Ge", 0.125, 0.625, 0.2967], ["Ge", 0.375, 0.875, 0.2967], ["Ge", 0.625, 0.125, 0.2967], ["Ge", 0.875, 0.375, 0.2967], ["Ge", 0.625, 0.625, 0.2967], ["Ge", 0.875, 0.875, 0.2967], ["Ge", 0.0, 0.0, 0.2543], ["Ge", 0.25, 0.25, 0.2543], ["Ge", 0.0, 0.5, 0.2543], ["Ge", 0.25, 0.75, 0.2543], ["Ge", 0.5, 0.0, 0.2543], ["Ge", 0.75, 0.25, 0.2543], ["Ge", 0.5, 0.5, 0.2543], ["Ge", 0.75, 0.75, 0.2543], ["Ge", 0.125, 0.375, 0.2119], ["Ge", 0.375, 0.125, 0.2119], ["Ge", 0.125, 0.875, 0.2119], ["Ge", 0.375, 0.625, 0.2119], ["Ge", 0.625, 0.375, 0.2119], ["Ge", 0.875, 0.125, 0.2119], ["Ge", 0.625, 0.875, 0.2119], ["Ge", 0.875, 0.625, 0.2119], ["Ge", 0.0, 0.25, 0.1695], ["Ge", 0.25, 0.0, 0.1695], ["Ge", 0.0, 0.75, 0.1695], ["Ge", 0.25, 0.5, 0.1695], ["Ge", 0.5, 0.25, 0.1695], ["Ge", 0.75, 0.0, 0.1695], ["Ge", 0.5, 0.75, 0.1695], ["Ge", 0.75, 0.5, 0.1695], ["Ge", 0.125, 0.125, 0.1271], ["Ge", 0.375, 0.375, 0.1271], ["Ge", 0.125, 0.625, 0.1271], ["Ge", 0.375, 0.875, 0.1271], ["Ge", 0.625, 0.125, 0.1271], ["Ge", 0.875, 0.375, 0.1271], ["Ge", 0.625, 0.625, 0.1271], ["Ge", 0.875, 0.875, 0.1271], ["Ge", 0.0055, 0.9982, 0.0839], ["Ge", 0.2531, 0.2506, 0.0834], ["Ge", 0.0005, 0.5053, 0.0797], ["Ge", 0.2431, 0.7557, 0.084], ["Ge", 0.4949, 0.0001, 0.0862], ["Ge", 0.751, 0.2546, 0.0861], ["Ge", 0.5111, 0.4877, 0.0865], ["Ge", 0.76, 0.7368, 0.0841], ["Ge", 0.1386, 0.3835, 0.0396], ["Ge", 0.373, 0.1174, 0.0412], ["Ge", 0.1183, 0.8728, 0.0361], ["Ge", 0.3792, 0.6166, 0.0527], ["Ge", 0.6277, 0.3635, 0.0398], ["Ge", 0.886, 0.1405, 0.0469], ["Ge", 0.6322, 0.8733, 0.0503], ["Ge", 0.8758, 0.6275, 0.0309], ["Ge", 0.0276, 0.2398, 0.0015], ["Ge", 0.2367, 0.0121, 0.9945], ["Ge", 0.9537, 0.8078, 0.987], ["Ge", 0.2837, 0.5036, 0.0015], ["Ge", 0.5335, 0.2004, 0.0017], ["Ge", 0.748, 0.0141, 0.0146], ["Ge", 0.4981, 0.7476, 0.0145], ["Ge", 0.745, 0.4818, 0.9913], ["Si", 0.9708, 0.6978, 0.773], ["O", 0.265, 0.218, 0.5508], ["O", 0.5387, 0.5528, 0.5645], ["Si", 0.6229, 0.2572, 0.515], ["O", 0.5356, 0.9681, 0.4793], ["O", 0.1631, 0.1127, 0.7051], ["O", 0.7009, 0.6556, 0.6126], ["Si", 0.4048, 0.5042, 0.5716], ["O", 0.1382, 0.1289, 0.8113], ["O", 0.8945, 0.3219, 0.883], ["O", 0.1326, 0.429, 0.6142], ["Si", 0.3471, 0.2906, 0.52], ["O", 0.7329, 0.1317, 0.6585], ["O", 0.1701, 0.9253, 0.7725], ["O", 0.6412, 0.5766, 0.967], ["Si", 0.2262, 0.8012, 0.7942], ["O", 0.8536, 0.9627, 0.5907], ["Si", 0.8739, 0.2864, 0.9292], ["Si", 0.2365, 0.1937, 0.842], ["O", 0.7487, 0.7189, 0.4693], ["Si", 0.3388, 0.7062, 0.9438], ["Sc", 0.3348, 0.9289, 0.8879], ["O", 0.8691, 0.7052, 0.8079], ["Si", 0.7169, 0.0513, 0.6973], ["Si", 0.1924, 0.7658, 0.6571], ["O", 0.4505, 0.4013, 0.9042], ["O", 0.103, 0.7226, 0.7912], ["O", 0.117, 0.1183, 0.9863], ["O", 0.0204, 0.0782, 0.9013], ["O", 0.5966, 0.6495, 0.7786], ["O", 0.2559, 0.7488, 0.4862], ["O", 0.7608, 0.9283, 0.8841], ["O", 0.8462, 0.1995, 0.8029], ["Sc", 0.0937, 0.9305, 0.7118], ["O", 0.3625, 0.5348, 0.6976], ["O", 0.6624, 0.3332, 0.5528], ["O", 0.3269, 0.8469, 0.5546], ["O", 0.3778, 0.0913, 0.7355], ["Si", 0.8243, 0.7821, 0.7038], ["O", 0.2742, 0.784, 0.9124], ["O", 0.7746, 0.4284, 0.6975], ["Sc", 0.6665, 0.2898, 0.7951], ["Si", 0.3651, 0.7562, 0.5888], ["O", 0.7971, 0.3919, 0.9526], ["O", 0.1601, 0.6261, 0.6521], ["O", 0.2735, 0.0128, 0.9444], ["O", 0.9858, 0.0478, 0.7616], ["Si", 0.0752, 0.0084, 0.7981], ["Si", 0.5094, 0.0533, 0.7523], ["O", 0.1098, 0.788, 0.5462], ["O", 0.2482, 0.614, 0.966], ["O", 0.5102, 0.9123, 0.8859], ["Sc", 0.8905, 0.9998, 0.9226], ["O", 0.627, 0.5435, 0.8845], ["Si", 0.3969, 0.3352, 0.9426], ["O", 0.691, 0.3042, 0.4751], ["O", 0.7585, 0.9251, 0.5077], ["O", 0.3259, 0.2629, 0.6788], ["Si", 0.8473, 0.088, 0.7724], ["O", 0.14, 0.4415, 0.7129], ["O", 0.4821, 0.2433, 0.5122], ["Si", 0.7871, 0.368, 0.5737], ["Si", 0.5316, 0.4372, 0.8669], ["O", 0.2029, 0.7809, 0.7056], ["O", 0.7643, 0.4259, 0.6172], ["O", 0.4981, 0.9272, 0.7746], ["Si", 0.2231, 0.8417, 0.5212], ["O", 0.2019, 0.9708, 0.5046], ["Si", 0.7672, 0.7791, 0.513], ["Sc", 0.986, 0.279, 0.8353], ["Sc", 0.8648, 0.0905, 0.5564], ["O", 0.7392, 0.6707, 0.7103], ["O", 0.3992, 0.7981, 0.9782], ["O", 0.0442, 0.5729, 0.5218], ["O", 0.8963, 0.8804, 0.4398], ["O", 0.6543, 0.7529, 0.9189], ["O", 0.0652, 0.3387, 0.5263], ["O", 0.3937, 0.4279, 0.6113], ["O", 0.2984, 0.8444, 0.8327], ["O", 0.3449, 0.2629, 0.8243], ["O", 0.934, 0.8029, 0.7381], ["Sc", 0.8082, 0.2872, 0.6551], ["O", 0.8224, 0.1583, 0.9399], ["Sc", 0.1148, 0.2665, 0.5801], ["O", 0.0014, 0.9337, 0.8295], ["O", 0.0948, 0.8672, 0.6502], ["O", 0.0248, 0.0938, 0.4609], ["O", 0.2737, 0.0926, 0.8736], ["O", 0.7508, 0.469, 0.7881], ["O", 0.0053, 0.2939, 0.9526], ["Sc", 0.2501, 0.607, 0.7291], ["O", 0.6099, 0.3347, 0.8478], ["O", 0.8891, 0.7447, 0.5345], ["O", 0.5045, 0.7618, 0.5959], ["Sc", 0.1372, 0.1259, 0.5048], ["O", 0.5839, 0.0318, 0.711], ["O", 0.14, 0.2751, 0.8656], ["O", 0.3604, 0.4275, 0.5326], ["O", 0.4957, 0.2351, 0.953], ["O", 0.9709, 0.5797, 0.7483], ["O", 0.8857, 0.7494, 0.6616], ["O", 0.8372, 0.9263, 0.9828], ["O", 0.3264, 0.7263, 0.7706], ["O", 0.6506, 0.7814, 0.8406], ["O", 0.6286, 0.0816, 0.9904], ["Sc", 0.6574, 0.5149, 0.7406], ["O", 0.2548, 0.2749, 0.7527], ["O", 0.2488, 0.4854, 0.7778], ["Si", 0.1647, 0.3861, 0.7574], ["Sc", 0.401, 0.3933, 0.7911], ["Si", 0.0629, 0.5463, 0.6273], ["Sc", 0.8351, 0.8735, 0.8304], ["Si", 0.6049, 0.6736, 0.5788], ["O", 0.8635, 0.442, 0.5416], ["O", 0.7762, 0.9164, 0.6935], ["Si", 0.9837, 0.446, 0.5136], ["O", 0.8519, 0.2462, 0.5894], ["O", 0.9648, 0.2645, 0.6881], ["O", 0.9844, 0.8328, 0.9381], ["O", 0.7808, 0.9746, 0.7897], ["O", 0.9524, 0.4464, 0.4657], ["Si", 0.0515, 0.1568, 0.6739], ["O", 0.2665, 0.2892, 0.9408], ["Si", 0.2897, 0.1856, 0.716], ["O", 0.9775, 0.0335, 0.6786], ["O", 0.0407, 0.3561, 0.7786], ["O", 0.308, 0.7923, 0.6317], ["O", 0.4047, 0.4243, 0.9823], ["Sc", 0.1615, 0.1582, 0.9201], ["O", 0.1025, 0.1811, 0.6312], ["O", 0.0036, 0.6345, 0.5943], ["O", 0.0316, 0.1199, 0.5516], ["O", 0.3237, 0.6237, 0.5761], ["Sc", 0.9227, 0.9097, 0.6377], ["O", 0.4601, 0.5051, 0.8327], ["O", 0.4002, 0.3933, 0.4388], ["Sc", 0.4853, 0.7786, 0.7985], ["O", 0.1302, 0.6207, 0.4402], ["Sc", 0.9542, 0.4344, 0.7171], ["O", 0.3632, 0.8632, 0.4278], ["Sc", 0.7066, 0.6079, 0.8206], ["Si", 0.5947, 0.6249, 0.9239], ["Si", 0.666, 0.0185, 0.4881], ["O", 0.2693, 0.2518, 0.4788], ["Sc", 0.2938, 0.4226, 0.6581], ["O", 0.5513, 0.387, 0.7594], ["Sc", 0.7924, 0.5798, 0.653], ["O", 0.7025, 0.0815, 0.446], ["Si", 0.0126, 0.6859, 0.5484], ["O", 0.7864, 0.1284, 0.7314], ["O", 0.5713, 0.1511, 0.7797], ["Si", 0.6367, 0.8527, 0.8835], ["O", 0.4537, 0.6354, 0.9272], ["O", 0.6785, 0.1225, 0.5228], ["O", 0.6595, 0.7358, 0.5395], ["O", 0.9606, 0.5127, 0.6594]]}, "structure_after_r2scan": {"lattice_angstrom": [[11.361, 0.0, 0.0], [0.0, 11.361, 0.0], [0.0, 0.0, 33.509]], "sites_fractional": [["Ge", 0.983, 0.9973, 0.4218], ["Ge", 0.2831, 0.2776, 0.4235], ["Ge", 0.02, 0.5152, 0.4225], ["Ge", 0.2328, 0.7432, 0.4307], ["Ge", 0.4762, 0.9567, 0.4244], ["Ge", 0.733, 0.2278, 0.4278], ["Ge", 0.4776, 0.4813, 0.4051], ["Ge", 0.7863, 0.7748, 0.4211], ["Ge", 0.1286, 0.3738, 0.3828], ["Ge", 0.3813, 0.1192, 0.3858], ["Ge", 0.1257, 0.8763, 0.3856], ["Ge", 0.3643, 0.6436, 0.3818], ["Ge", 0.6323, 0.3619, 0.3788], ["Ge", 0.8774, 0.1318, 0.3802], ["Ge", 0.6311, 0.8748, 0.3823], ["Ge", 0.8804, 0.6231, 0.3812], ["Ge", 0.0039, 0.2536, 0.3388], ["Ge", 0.2499, 0.9995, 0.3414], ["Ge", 0.0035, 0.7532, 0.3398], ["Ge", 0.2518, 0.4993, 0.3394], ["Ge", 0.4951, 0.2436, 0.3385], ["Ge", 0.7487, 0.0046, 0.3391], ["Ge", 0.5037, 0.7519, 0.3392], ["Ge", 0.7526, 0.5002, 0.339], ["Ge", 0.125, 0.125, 0.2967], ["Ge", 0.375, 0.375, 0.2967], ["Ge", 0.125, 0.625, 0.2967], ["Ge", 0.375, 0.875, 0.2967], ["Ge", 0.625, 0.125, 0.2967], ["Ge", 0.875, 0.375, 0.2967], ["Ge", 0.625, 0.625, 0.2967], ["Ge", 0.875, 0.875, 0.2967], ["Ge", 0.0, 0.0, 0.2543], ["Ge", 0.25, 0.25, 0.2543], ["Ge", 0.0, 0.5, 0.2543], ["Ge", 0.25, 0.75, 0.2543], ["Ge", 0.5, 0.0, 0.2543], ["Ge", 0.75, 0.25, 0.2543], ["Ge", 0.5, 0.5, 0.2543], ["Ge", 0.75, 0.75, 0.2543], ["Ge", 0.125, 0.375, 0.2119], ["Ge", 0.375, 0.125, 0.2119], ["Ge", 0.125, 0.875, 0.2119], ["Ge", 0.375, 0.625, 0.2119], ["Ge", 0.625, 0.375, 0.2119], ["Ge", 0.875, 0.125, 0.2119], ["Ge", 0.625, 0.875, 0.2119], ["Ge", 0.875, 0.625, 0.2119], ["Ge", 0.0, 0.25, 0.1695], ["Ge", 0.25, 0.0, 0.1695], ["Ge", 0.0, 0.75, 0.1695], ["Ge", 0.25, 0.5, 0.1695], ["Ge", 0.5, 0.25, 0.1695], ["Ge", 0.75, 0.0, 0.1695], ["Ge", 0.5, 0.75, 0.1695], ["Ge", 0.75, 0.5, 0.1695], ["Ge", 0.125, 0.125, 0.1271], ["Ge", 0.375, 0.375, 0.1271], ["Ge", 0.125, 0.625, 0.1271], ["Ge", 0.375, 0.875, 0.1271], ["Ge", 0.625, 0.125, 0.1271], ["Ge", 0.875, 0.375, 0.1271], ["Ge", 0.625, 0.625, 0.1271], ["Ge", 0.875, 0.875, 0.1271], ["Ge", 0.0036, 0.9996, 0.0835], ["Ge", 0.2511, 0.2516, 0.083], ["Ge", 0.9979, 0.5071, 0.08], ["Ge", 0.2414, 0.7569, 0.084], ["Ge", 0.4907, 0.0026, 0.0859], ["Ge", 0.7491, 0.256, 0.0858], ["Ge", 0.5099, 0.4885, 0.0864], ["Ge", 0.7558, 0.7381, 0.0838], ["Ge", 0.1323, 0.3834, 0.0392], ["Ge", 0.3691, 0.119, 0.0395], ["Ge", 0.1143, 0.8733, 0.0349], ["Ge", 0.3768, 0.6162, 0.0521], ["Ge", 0.6238, 0.3632, 0.0389], ["Ge", 0.8812, 0.1397, 0.0459], ["Ge", 0.6287, 0.8763, 0.0497], ["Ge", 0.8704, 0.6273, 0.0301], ["Ge", 0.0221, 0.2391, 0.0005], ["Ge", 0.2304, 0.0132, 0.9937], ["Ge", 0.9476, 0.8069, 0.9867], ["Ge", 0.2766, 0.5047, 0.0021], ["Ge", 0.5295, 0.2017, 0.0001], ["Ge", 0.7419, 0.0165, 0.0128], ["Ge", 0.4866, 0.7562, 0.0148], ["Ge", 0.7407, 0.4798, 0.9906], ["Si", 0.9493, 0.6976, 0.7696], ["O", 0.2555, 0.2133, 0.548], ["O", 0.5179, 0.556, 0.5595], ["Si", 0.6105, 0.2571, 0.5117], ["O", 0.5257, 0.9694, 0.4757], ["O", 0.1455, 0.1146, 0.7024], ["O", 0.6788, 0.6517, 0.6096], ["Si", 0.3857, 0.506, 0.5685], ["O", 0.1165, 0.1293, 0.8103], ["O", 0.879, 0.3121, 0.8821], ["O", 0.1199, 0.4296, 0.6127], ["Si", 0.3346, 0.289, 0.5174], ["O", 0.7143, 0.1287, 0.6555], ["O", 0.1503, 0.9259, 0.7706], ["O", 0.6393, 0.5754, 0.9656], ["Si", 0.2047, 0.8017, 0.7927], ["O", 0.8438, 0.9609, 0.5873], ["Si", 0.8635, 0.2798, 0.9289], ["Si", 0.2176, 0.1927, 0.8408], ["O", 0.7384, 0.7185, 0.4678], ["Si", 0.3278, 0.7054, 0.9448], ["Sc", 0.3159, 0.9265, 0.8868], ["O", 0.8478, 0.7054, 0.8044], ["Si", 0.6987, 0.0499, 0.6948], ["Si", 0.1713, 0.7675, 0.6554], ["O", 0.4294, 0.4009, 0.9027], ["O", 0.0828, 0.7216, 0.7869], ["O", 0.1079, 0.1155, 0.9856], ["O", 0.0088, 0.0705, 0.9004], ["O", 0.5773, 0.6501, 0.7764], ["O", 0.2532, 0.7474, 0.4826], ["O", 0.7432, 0.9272, 0.8821], ["O", 0.8276, 0.2002, 0.8], ["Sc", 0.0737, 0.9328, 0.7102], ["O", 0.3445, 0.5397, 0.6952], ["O", 0.6484, 0.3352, 0.5491], ["O", 0.3093, 0.8485, 0.5512], ["O", 0.3616, 0.0923, 0.7322], ["Si", 0.8034, 0.7797, 0.7008], ["O", 0.2661, 0.778, 0.9114], ["O", 0.7558, 0.4278, 0.6942], ["Sc", 0.6467, 0.2915, 0.7934], ["Si", 0.3437, 0.7569, 0.5858], ["O", 0.7909, 0.3877, 0.9522], ["O", 0.1414, 0.6269, 0.6514], ["O", 0.2611, 0.0103, 0.9431], ["O", 0.9677, 0.0483, 0.7595], ["Si", 0.0552, 0.0082, 0.7964], ["Si", 0.4914, 0.0528, 0.7502], ["O", 0.0927, 0.7884, 0.5388], ["O", 0.2363, 0.6153, 0.9672], ["O", 0.4917, 0.9095, 0.8828], ["Sc", 0.8786, 0.9927, 0.9216], ["O", 0.6099, 0.5432, 0.8841], ["Si", 0.3852, 0.3336, 0.9423], ["O", 0.6771, 0.3024, 0.4713], ["O", 0.747, 0.9242, 0.505], ["O", 0.3085, 0.2639, 0.6761], ["Si", 0.8285, 0.088, 0.77], ["O", 0.1221, 0.4425, 0.7107], ["O", 0.4697, 0.2447, 0.5082], ["Si", 0.774, 0.3645, 0.5705], ["Si", 0.5116, 0.4414, 0.8664], ["O", 0.1872, 0.785, 0.7034], ["O", 0.752, 0.4246, 0.6135], ["O", 0.4767, 0.9283, 0.7734], ["Si", 0.2104, 0.8408, 0.5165], ["O", 0.1897, 0.9673, 0.4973], ["Si", 0.7518, 0.7785, 0.5117], ["Sc", 0.9699, 0.2769, 0.8337], ["Sc", 0.8555, 0.0886, 0.5533], ["O", 0.7171, 0.6698, 0.7076], ["O", 0.3874, 0.8017, 0.9781], ["O", 0.0261, 0.5748, 0.5169], ["O", 0.894, 0.8762, 0.4382], ["O", 0.6373, 0.7535, 0.9175], ["O", 0.0598, 0.3414, 0.525], ["O", 0.3773, 0.4314, 0.6086], ["O", 0.2703, 0.8455, 0.8321], ["O", 0.3227, 0.264, 0.8219], ["O", 0.9138, 0.8021, 0.7345], ["Sc", 0.7873, 0.2864, 0.653], ["O", 0.8125, 0.1521, 0.9401], ["Sc", 0.107, 0.266, 0.5784], ["O", 0.9798, 0.9324, 0.827], ["O", 0.0696, 0.8648, 0.6492], ["O", 0.0076, 0.0965, 0.4605], ["O", 0.2567, 0.0917, 0.8718], ["O", 0.7301, 0.4686, 0.7857], ["O", 0.9973, 0.2869, 0.9507], ["Sc", 0.2321, 0.6105, 0.7273], ["O", 0.5853, 0.3388, 0.8452], ["O", 0.8707, 0.741, 0.5342], ["O", 0.4829, 0.7612, 0.5935], ["Sc", 0.1272, 0.1246, 0.5029], ["O", 0.567, 0.0273, 0.7093], ["O", 0.1219, 0.2736, 0.8648], ["O", 0.343, 0.4263, 0.5298], ["O", 0.4897, 0.2386, 0.9516], ["O", 0.9475, 0.5796, 0.7449], ["O", 0.8625, 0.7458, 0.6582], ["O", 0.8299, 0.9243, 0.9819], ["O", 0.3073, 0.7282, 0.7697], ["O", 0.6329, 0.7798, 0.8389], ["O", 0.6211, 0.0806, 0.9881], ["Sc", 0.6365, 0.5158, 0.7383], ["O", 0.2365, 0.2756, 0.7499], ["O", 0.2318, 0.4866, 0.7754], ["Si", 0.1475, 0.3868, 0.7553], ["Sc", 0.3829, 0.3975, 0.7911], ["Si", 0.0479, 0.5462, 0.6254], ["Sc", 0.8137, 0.8726, 0.8279], ["Si", 0.584, 0.6746, 0.5758], ["O", 0.8522, 0.4345, 0.5378], ["O", 0.759, 0.9153, 0.6896], ["Si", 0.9737, 0.4434, 0.5107], ["O", 0.8339, 0.2413, 0.586], ["O", 0.9465, 0.2659, 0.6844], ["O", 0.9739, 0.8273, 0.9372], ["O", 0.7619, 0.9739, 0.7865], ["O", 0.9472, 0.4386, 0.4624], ["Si", 0.0341, 0.1578, 0.6714], ["O", 0.2567, 0.2822, 0.9411], ["Si", 0.2726, 0.1869, 0.7135], ["O", 0.9597, 0.0356, 0.6765], ["O", 0.0242, 0.3561, 0.7766], ["O", 0.2815, 0.7948, 0.6274], ["O", 0.3936, 0.4231, 0.9814], ["Sc", 0.1467, 0.1556, 0.9196], ["O", 0.0853, 0.1801, 0.6286], ["O", 0.9965, 0.6337, 0.5908], ["O", 0.0222, 0.122, 0.5492], ["O", 0.3028, 0.6246, 0.5725], ["Sc", 0.8982, 0.9105, 0.6368], ["O", 0.4413, 0.5125, 0.8324], ["O", 0.3904, 0.3884, 0.4339], ["Sc", 0.4672, 0.7783, 0.797], ["O", 0.1305, 0.6148, 0.4351], ["Sc", 0.9367, 0.4346, 0.7137], ["O", 0.3622, 0.8573, 0.4213], ["Sc", 0.6872, 0.607, 0.8185], ["Si", 0.5832, 0.6237, 0.9243], ["Si", 0.6559, 0.0182, 0.4854], ["O", 0.2575, 0.2512, 0.4759], ["Sc", 0.2788, 0.4253, 0.6564], ["O", 0.5298, 0.389, 0.7577], ["Sc", 0.7723, 0.5779, 0.6502], ["O", 0.6992, 0.0781, 0.4434], ["Si", 0.9981, 0.6854, 0.545], ["O", 0.7703, 0.1272, 0.7282], ["O", 0.5548, 0.1517, 0.7766], ["Si", 0.619, 0.8515, 0.8819], ["O", 0.443, 0.6313, 0.9304], ["O", 0.6666, 0.1231, 0.5195], ["O", 0.6402, 0.7406, 0.5373], ["O", 0.9422, 0.5123, 0.6559]]}, "definitions": "The barrier for holes is the channel's valence edge less the insulator's, and that for electrons is the insulator's conduction edge less the channel's. By our own rule, the glass's valence edge passes over one filled level for every 20 anions, which in oxides usually puts it 0.2 to 0.7 eV under the highest, and with nitrogen can put it further. Its conduction edge passes over up to as many empty levels that are spread over fewer than ten atoms.", "run_times": ["r²SCAN and HSE06 on the channel's crystal in our DFT code (8 atoms): 44 s on 16 vCPUs (Intel Xeon).", "melt, quench and vibrations of the glass with PET-MAD, 6 runs (112 atoms): 978 to 3,005 s each on 4 vCPUs (AMD EPYC, Intel Xeon).", "r²SCAN relaxation of the glass in our DFT code, 6 runs (112 atoms): 117 to 459 s each on 16 vCPUs (AMD EPYC).", "levels of the glass in our DFT code, once with HSE06 and twice with dielectric-dependent PBE0, 6 runs (112 atoms): 226 to 379 s each on 16 vCPUs (AMD EPYC, Intel Xeon).", "melt and quench of the insulator on the channel with PET-MAD, 10 runs (244 atoms): 617 to 1,587 s each on 16 vCPUs (AMD EPYC, Intel Xeon).", "r²SCAN relaxation of the stack in our DFT code, 10 runs (244 atoms): 232 to 1,167 s each on 16 vCPUs (AMD EPYC, Intel Xeon)."]}